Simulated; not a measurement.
{"formula": "BaCuInF7", "space_group": "C2/c", "property": "Bader charges", "method": {"name": "r²SCAN+U (U = 3 eV on Cu), with Bader's analysis of the density", "program": "our DFT code", "known_error": "In our tests on over 100 crystals, our DFT code's and VASP's mean charges of an element differed by 0.01 e in the median, and by about 0.3 e at most, in perchlorates, where our DFT code's match a calculation with all the electrons."}, "notes": ["A Bader charge is not an oxidation state: in a salt it's usually smaller, and in an alloy it also counts how the atoms share the space.", "Our own script averages the atoms' charges, and gives any maximum of the density on a bond between two like atoms of a non-metal or metalloid to those atoms.", "The remaining notes are on the crystal's structure and ground state.", "In our tests on five chlorides and bromides, the gap in r²SCAN with a U was up to 1.5 eV too narrow. We have tested no fluoride, whose gap may be several eV too narrow.", "r²SCAN+U can choose the wrong magnetic order, or give one to a crystal that really has none."], "caution": "The crystal's structure or ground state is in some doubt; see the notes after the results.", "values": {"mean_charges_e": {"Ba": 1.77, "Cu": 1.42, "In": 2.19, "F": -0.77}, "mean_basin_volumes_Å3": {"Ba": 23.4, "Cu": 9.8, "In": 11.3, "F": 13.9}}, "structure": {"cell": {"a": 9.596, "b": 9.586, "c": 7.736, "beta": 127.08}, "sites": [["Ba", "4e", 0, 0.3887, 0.25], ["Cu", "4c", 0.25, 0.25, 0], ["In", "4a", 0, 0, 0], ["F", "4e", 0, 0.8992, 0.25], ["F", "8f", 0.1159, 0.3845, 0.0106], ["F", "8f", 0.1422, 0.1527, 0.4948], ["F", "8f", 0.2265, 0.1222, 0.1816]], "relaxed_in": "r²SCAN+U (U = 3 eV on Cu)", "starting_structure": "a calculated one from the Materials Project"}, "ground_state": {"method": "r²SCAN+U", "program": "our DFT code", "energy_above_hull_meV_per_atom": 9, "magnetic_order": "ferromagnetic", "kind_of_order_is_decided_in_this_method": false}, "notes_on_the_results": {"notes": ["The remaining notes are on the crystal's structure and ground state.", "The magnetic order is undecided, since the lowest states are too close to rank with confidence.", "The gap depends on the order: in r²SCAN+U and on the same k-points, another state, with opposed spins and no net moment, has a gap that is 0.13 eV wider."]}, "run_times": {"this_property": ["Our DFT code, r²SCAN+U single point with Bader charges (20 atoms, 128 k-points, spin-polarised): 36 s on 16 vCPUs (AMD EPYC)."]}}